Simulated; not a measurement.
{"formula": "Bi2S3", "space_group": "Pnma", "property": "the optical frequencies, with the atoms that move in each", "method": {"name": "lattice dynamics at Γ, starting from the crystal as relaxed in HSE06", "program": "our DFT code", "run_in": "HSE06", "as_run": ["Our DFT code calculated the vibrations at Γ by perturbation theory in HSE06, for the relaxed crystal. The force constants come from a coarser k-mesh than usual, and are corrected by the change that r²SCAN shows between the two."], "in_general": "The harmonic frequencies at the zone centre of the primitive cell are calculated in the ground state's own method and magnetic order, for a metal or an insulator. They leave out the longitudinal shift, anharmonicity and the rest of the zone, so they can't show that a crystal is stable. Against 15 or more crystals' measurements, r²SCAN's and HSE06's highest frequency was typically 2 or 3% off, more if soft. Our DFT code gives the force constants, or VASP the forces on displaced atoms, from which our own scripts take them. The scripts impose the crystal's symmetry and the acoustic sum rule, and find the modes."}, "notes": ["Our DFT code calculated the vibrations at Γ by perturbation theory in HSE06, for the relaxed crystal. The force constants come from a coarser k-mesh than usual, and are corrected by the change that r²SCAN shows between the two."], "caution": "Some of these results are doubtful; see the notes after them.", "values": {"lowest_optical_vibration_at_Γ_in_cm⁻¹": 10, "highest_vibration_at_Γ_without_the_longitudinal_shift_in_cm⁻¹": 314}, "structure": {"cell": {"a": 11.729, "b": 3.978, "c": 11.175}, "sites": [["Bi", "4c", 0.0236, 0.25, 0.1739], ["Bi", "4c", 0.3468, 0.25, 0.9676], ["S", "4c", 0.0466, 0.25, 0.6282], ["S", "4c", 0.2087, 0.25, 0.3107], ["S", "4c", 0.3778, 0.25, 0.5562]], "relaxed_in": "HSE06", "starting_structure": "a measured one from the Crystallography Open Database"}, "notes_on_the_results": {"notes": ["Optical vibrations at Γ in cm⁻¹, each with the element that has the largest share of its kinetic energy: 10 (85% Bi), 28 (90% Bi), 31 (97% Bi), 32 (92% Bi), 34 (98% Bi), 36 (83% Bi), 40 (94% Bi), 42 (94% Bi), 45 (95% Bi), 49 (95% Bi), 49 (88% Bi), 49 (95% Bi), 54 (87% Bi), 60 (91% Bi), 74 (74% Bi), 75 (87% Bi), 77 (90% Bi), 77 (72% Bi), 87 (90% Bi), 97 (93% Bi), 102 (91% Bi), 102 (82% S), 113 (86% S), 113 (70% S), 123 (82% S), 165 (98% S), 166 (98% S), 171 (99% S), 178 (99% S), 185 (96% S), 187 (97% S), 192 (88% S), 195 (84% S), 201 (96% S), 206 (96% S), 207 (96% S), 212 (96% S), 218 (98% S), 219 (98% S), 228 (98% S), 229 (98% S), 233 (89% S), 235 (88% S), 239 (93% S), 245 (95% S), 249 (92% S), 250 (98% S), 251 (90% S), 269 (92% S), 278 (96% S), 282 (94% S), 282 (92% S), 287 (93% S), 289 (90% S), 295 (93% S), 300 (90% S), 314 (89% S). In a polar crystal these are the transverse frequencies.", "The lowest frequency is too near zero to tell whether the crystal would distort, since for such a vibration a real one under 20 cm⁻¹ can't be told from an imaginary one.", "Each element's frequency in cm⁻¹, if one of its atoms moved in every primitive cell, all in step, with the other atoms held, as a root mean square over sites and directions: Bi 90 and S 219. That leaves out the forces between an atom and its own copies, the nearest 4.0 Å away, so an atom that moved alone could be far faster. The root mean square of all the frequencies at Γ, with the three acoustic ones as zero, is 179 cm⁻¹."], "on_the_method": {"caveats": ["The lowest frequency is too near zero to tell whether the crystal would distort, since for such a vibration a real one under 20 cm⁻¹ can't be told from an imaginary one."]}}, "run_times": {"this_calculation": ["Our DFT code, HSE06 DFPT Γ-point phonons with their ground state (20 atoms, 6 k-points): 20 min on 16 vCPUs (AMD EPYC).", "Our DFT code, r²SCAN DFPT Γ-point phonons with their ground state, 2 runs (20 atoms): 2.0 min (6 k-points) and 7.6 min (32 k-points) on 16 vCPUs (AMD EPYC).", "Together these used 7.9 vCPU-hours."]}}